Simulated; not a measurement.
{"fragment": "CH2CCH2", "formula": "C3H4", "face": "Ru(0001)", "about": "Part of a network of reactions for the thermal atomic layer deposition of Ru on itself. The slab was cut from the crystal at rev-vdW-DF2's lattice (a = 2.711, c = 4.276 Å), and is 6.4 Å thick, with its lowest 50% of atoms held. In rev-vdW-DF2's tests of this slab with Cl, CO and an adatom, a finer k-mesh than the energies' moved an energy of adsorption by up to 0.01 eV (0.5%), a wider cell (where the site was the same) by 0.01 eV (0.6%), and more held layers by 0.07 eV (3.3%), where the percentages are of those energies' mean size.", "method": "Plane-wave PAW DFT. rev-vdW-DF2 made the structures and vibrations, from starts that learned potentials proposed, and r²SCAN+rVV10, optB88-vdW and RPBE are single points on those structures. optB88-vdW is close kin to rev-vdW-DF2, so their agreement shows little, and RPBE has no dispersion, so it binds large fragments too weakly. A star marks what is adsorbed. Each fragment is alone in its cell on a clean face, where a film that grows is crowded and rough. Energies are electronic, with no zero-point energy unless they say so. The slab is Ru64, with its lowest 32 atoms held, in a cell of 1.02 nm² by 22.5 Å, with a dipole correction. Its k-mesh is 2×2 shifted for structures and 3×3 shifted for energies, which are extrapolated from a Gaussian smearing of 0.2 eV. Each energy had a search for lower electronic states. rev-vdW-DF2's also tested for a magnet, and the other methods have spin only where it found one. Free molecules and solids were relaxed in rev-vdW-DF2 too, in cells and meshes of their own, and each method has one cutoff for them and the slab. Atoms count as bonded within 1.22 times the sum of their covalent radii plus 0.1 Å, and hollows of different stacking aren't told apart. Wavenumbers are with the slab held still, so by the reduced mass the stretch of a bond to one of its atoms is too low, by up to about half where that atom is much the lighter.", "search": "The learned potential PET-MAD relaxed 48 starts, which were made by docking it at random sites. It then tried 32 changes to the lowest. Another learned potential relaxed 96 more starts. DFT relaxed 3 of the proposed structures.", "known_errors": ["Against 9 binding energies of H, O and small molecules on Ru, Rh and Ir, derived from measurements, the mean absolute error was 0.33 eV (29% of the mean size) in rev-vdW-DF2, 0.49 (43%) in r²SCAN+rVV10, 0.33 (29%) in optB88-vdW and 0.29 (25%) in RPBE. In rev-vdW-DF2, all of them were too strong. RPBE's error is mostly that of NH₃ and two alkanes, which it binds too weakly or not at all. In rev-vdW-DF2, 7 differences between them of over 0.2 eV (0.61 on average) were 25% off, and 100% had the right sign. So rev-vdW-DF2 missed our pass mark (0.2 eV and 25%, with differences under 50% off and 85% right in sign). Trends between faces are barely tested. No measured case had a halogen, a precursor or a large ligand, or was on Mo or a compound.", "A random 75 early fragments were searched again, about three times as hard and from another seed. In rev-vdW-DF2 that found a state over 0.1 eV lower (3% of a mean formation energy) in 6 of them, by at most 0.8 eV. The larger ones among them had had about 50 to 65 starts on PET-MAD, where later ones have 112."], "first_starts_that_became_something_else_on_PET-MAD": {"CH2CH2C*": 1}, "adsorption_energy_eV": {"reaction": "CH2CCH2(g) → CH2CCH2*", "rev-vdW-DF2": -2.58, "r²SCAN+rVV10": -2.88, "optB88-vdW": -2.42, "RPBE": -1.46, "range": "1.42 eV, 61% of their mean size (0.46 eV without RPBE)", "signs": "agree"}, "formation_energy_eV": {"reaction": "3 CH4(g) → CH2CCH2* + 4 H2(g)", "rev-vdW-DF2": 2.12, "r²SCAN+rVV10": 2.32, "optB88-vdW": 2.22, "RPBE": 3.38, "range": "1.26 eV, 50% of their mean size (0.20 eV without RPBE)", "signs": "agree"}, "desorption": {"about": "Whole, by detailed balance with an ideal gas, assuming that every collision sticks with no barrier, on 15 sites a nm². It may react sooner. The adsorbate's atoms vibrate harmonically on a rigid slab, with imaginary modes and those under 50 cm⁻¹ raised to that, which understates the entropy of what is loosely bound.", "°C": [200, 300, 400], "rev-vdW-DF2_zero_point_change_on_adsorbing_eV": 0.02, "free_energy_of_adsorption_at_10_Pa_eV": {"rev-vdW-DF2": [-1.3, -1.03, -0.77], "r²SCAN+rVV10": [-1.6, -1.33, -1.07], "optB88-vdW": [-1.14, -0.87, -0.61], "RPBE": [-0.18, 0.09, 0.35]}, "log10_rate_constant_per_s": {"rev-vdW-DF2": [-9.7, -5.0, -1.7], "r²SCAN+rVV10": [-12.9, -7.6, -4.0], "optB88-vdW": [-8.0, -3.6, -0.5], "RPBE": [2.2, 4.8, 6.7], "range": [15.1, 12.4, 10.7], "range_without_RPBE": [4.9, 4.0, 3.5]}}, "in_rev-vdW-DF2": {"bonded": "C to 1 Ru (×2); C to 2 Ru", "bonds_to_the_slab_Å": {"C1–Ru(s)": [2.18], "C4–Ru(s)": [2.04, 2.34], "C5–Ru(s)": [2.17]}, "own_bonds_Å": {"C1–H2": 1.1, "C1–H3": 1.1, "C1–C4": 1.45, "C4–C5": 1.44, "C5–H6": 1.1, "C5–H7": 1.13}, "bader_charge_e": -0.49, "bader_charges_e": {"C1": -0.15, "H2": 0.04, "H3": 0.02, "C4": -0.26, "C5": -0.19, "H6": 0.06, "H7": -0.01}, "work_function_eV": {"clean": 5.3, "with_it": 4.87}, "d_band_centre_of_the_bonded_atoms_when_clean_eV": -1.46, "largest_move_of_a_slab_atom_Å": 0.06, "wavenumbers_cm-1": "91 181 220 326 368 444 520 603 660 859 895 915 949 1088 1250 1394 1398 2573 2946 2978 3021", "poses_and_their_eV_above_it_on_the_structures_mesh": [["C to 1 Ru (×2); C to 3 Ru", -0.03], ["C to 1 Ru (×2); C to 3 Ru", 0.0], ["C to 1 Ru (×2); C to 2 Ru", 0.0]], "structure_Å": "C1 0.00 0.00 2.15; H2 -0.87 0.57 2.51; H3 0.23 -0.87 2.78; C4 1.12 0.78 1.66; C5 2.51 0.56 1.96; H6 2.83 -0.14 2.75; H7 3.15 1.49 2.03; Ru(s) -0.45 -0.42 0.06; Ru(s) 2.31 -0.40 0.03; Ru(s) 0.89 1.98 0.03"}, "run_times": ["a search for a fragment's poses with the learned potential PET-MAD (71 atoms): 126 s on 16 vCPUs (AMD EPYC).", "relaxations with a learned potential, and not DFT (71 atoms): 10 s on one shared H100.", "rev-vdW-DF2 relaxation of a slab, 4 runs (64 to 71 atoms): 29 to 93 s each on 16 vCPUs (AMD EPYC).", "rev-vdW-DF2 single point on a slab, with a search for lower electronic states, 4 runs (64 to 71 atoms): 16 to 310 s each on 16 vCPUs (AMD EPYC).", "r²SCAN+rVV10 single point on a slab, with a search for lower electronic states, 2 runs (64 to 71 atoms): 130 to 157 s each on 16 vCPUs (AMD EPYC).", "optB88-vdW single point on a slab, with a search for lower electronic states, 2 runs (64 to 71 atoms): 32 to 51 s each on 16 vCPUs (AMD EPYC).", "RPBE single point on a slab, with a search for lower electronic states, 2 runs (64 to 71 atoms): 24 to 33 s each on 16 vCPUs (AMD EPYC).", "rev-vdW-DF2 force constants of an adsorbate by finite differences in the DFT code, 2 runs (71 atoms): 192 to 270 s each on 16 vCPUs (AMD EPYC)."]}